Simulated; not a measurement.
{"formula": "BaAu2", "space_group": "P6/mmm", "property": "optical response and colour of a metal", "method": {"name": "r²SCAN", "program": "dft", "known_error": "In our tests on 21 metals, its reflectance near 633 nm missed the measured one by 4 percentage points in the median, but by 19 to 28 in copper, TiN and AuAl₂, and in an earlier test by 38 in VN."}, "notes": ["The spectrum is that of independent particles, without local fields or spin–orbit coupling. The free electrons' damping isn't calculated, but taken as 0.1 eV. The transitions between bands are smeared by 0.1 eV, and their lifetimes, which would smooth peaks and dips, are left out.", "A reflectance is a flat surface's at normal incidence, and the colour is that of its mirror reflection in daylight. They and ε are means over polarisations. The film is free-standing and has that mean ε, and the sunlight is AM1.5G. The sphere is far smaller than the wavelength, and a value for a range is a mean over photon energy. The dip is the lowest clear local minimum from 390 to 750 nm, and its place is only rough.", "r²SCAN puts the filled d bands of Au too high, so any transitions from them begin too low, in a true metal by some tenths of an eV.", "The lowest plasmon is taken as the first energy at which ε₁ rises through zero with an ε₂ under 2, or under 5 if that zero is sharp. The strongest peak of energy loss can lie far higher."], "values": {"unscreened_plasma_energy_of_free_electrons_eV": 4.16, "least_unscreened_plasma_energy_over_polarisations_eV": 3.2, "polarisation_of_plasmon_and_onset": "across c", "lowest_plasmon_eV": 7.2, "interband_onset_eV": null, "reflectance_percent": {"450 nm": 35, "550 nm": 48, "633 nm": 47, "650 nm": 46}, "permittivity_at_633_nm": {"ε1": 0.06, "ε2": 18}, "dip_in_reflectance": {"wavelength_nm": 420, "reflectance_percent": 28}, "interband_ε2": {"0.5 eV": 25, "0.75 eV": 16, "1 eV": 6.4, "1.25 eV": 7.0, "1.5 eV": 9.0, "2 eV": 16, "3 eV": 5.6, "5 eV": 5.3}, "colour_CIELAB": {"L*": 74, "a*": -5, "b*": 13, "C*": 14}, "sunlight_absorbed_by_an_opaque_piece_percent": 53, "daylight_through_a_10_nm_film_percent": 37, "width_of_hyperbolic_range_eV": 0.0, "absorption_of_a_small_sphere_in_water_um2_per_um3": {"400 to 700 nm": 22, "700 to 1350 nm": 11}, "mean_interband_ε2_from_800_to_2500_nm": 12}, "structure": {"cell": {"a": 4.841, "c": 4.196}, "sites": [["Ba", "1a", 0, 0, 0], ["Au", "2d", "1/3", "2/3", 0.5]], "relaxed_in": "r²SCAN", "starting_structure": "a measured one from the Crystallography Open Database"}, "ground_state": {"method": "r²SCAN", "program": "dft", "energy_above_hull_meV_per_atom": 0, "magnetic_order": "none"}, "notes_on_the_results": {"notes": ["The free electrons' plasma energy is 4.16 eV (4.6 across c and 3.2 along c). The plasmon is given for light polarised across c, where the crystal conducts best. That polarisation's ε₁ first rises through zero at 1.23 eV, but with an ε₂ of 9.6 that is too damped to count as a plasmon. The lowest zero that is sharp, or has little loss, is the plasmon at 7.20 eV. By axis, the lowest plasmons are: 7.20 eV (a zero at 1.23 eV is too damped) across c and none under 8 eV (a zero at 1.29 eV is too damped) along c.", "Up to 8 eV, the mean ε₂ of the transitions between bands has local peaks of 26 at 0.6 eV, 18 at 1.9 eV and 8.5 at 3.6 eV. For light polarised across c, the ε₂ of the transitions between bands is already over 1 at 0.3 eV, the lowest energy that is looked at, so no onset is given. A clear window, in which it stays under 1 just above the plasmon, is looked for only where the plasmon lies under 5 eV.", "At 633 nm, by axis, ε is −2.5 + 24i across c and 5.2 + 5.5i along c. Depending on the polarisation, it reflects 58% across c and 26% along c, a contrast of 32 points.", "Between 0.5 and 5 eV, a small sphere of it in water absorbs with its most prominent peak at 2.74 eV, where its cross-section for each volume is 37 μm² per μm³ and ε is −2.0 + 5.9i for the polarisation that absorbs most. By 5 eV that cross-section has risen further, to 78. The sphere's plasmon needs ε₁ near −3.5 and a small ε₂.", "From 3.66 eV to 5.63 eV, ε₁ is negative for one polarisation and positive for another, and that is the widest of several such stretches. But to count as hyperbolic it has to be larger in size than ε₂ in both, and no such range is 0.05 eV wide. Within that stretch it comes nearest at 4.48 eV, where ε is −2.3 + 5.9i across c and 3.6 + 7.1i along c."]}, "run_times": {"this_property": ["r²SCAN single point with independent-particle optics (3 atoms, 891 k-points, 29 empty bands): 3.0 min on 4 vCPUs (AMD EPYC)."]}}